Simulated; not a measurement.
{"subject": "a clean grain boundary", "material": "Zr (hcp)", "boundary": "(21-33) twin boundary", "method": "Plane-wave PAW DFT in our DFT code, at 0 K, without vibrations or spin–orbit coupling. The cell is a periodic bicrystal of 60 atoms, with two equivalent boundaries about 14 Å apart. r²SCAN relaxed its atoms (to 0.01 eV/Å, from a shaken start in place of the program's test for saddles) and its third vector, with the other two held at r²SCAN's bulk lattice. The boundary's energy is the bicrystal's excess over the perfect crystal, on the same k-points in the plane. The work of separation is the energy to part one boundary into two faces in the same repeat, so it has no plastic work and no larger reconstruction. The faces are as the cut leaves them, and may keep part of the boundary. r²SCAN relaxed the faces on a coarser mesh, and their energy is on the bicrystal's. The values in PBEsol and RPBE are single points on r²SCAN's structures, scaled evenly to each method's own bulk volume. The bicrystal's mesh has 64 k-points, a Gaussian smearing of 0.15 eV is extrapolated to none, and the smooth cutoff's middle is 450 eV in r²SCAN, 450 eV in PBEsol and 450 eV in RPBE. The search for lower electronic states was on for these energies.", "search": "Potentials only proposed the structures. 8,911 trials, many with annealing, varied the grains' slide and the boundary's number of atoms, in repeats of up to 2 coincidence cells. Most ran on the learned potential NEP89, and the learned potential PET-MAD ranked the best. The first two searches, which were independent, did not end on the same energy. r²SCAN relaxed 4 candidates, and this is the lowest that ended soundly, or the simplest within 0.003 J/m² plus 0.7% of it. The cut is the weakest that the potential found among 35 flat and wavy ones, with the two weakest compared in r²SCAN.", "lab_check": "This sort missed its lab check, of clean boundaries in metals. The median of three of our higher-energy boundaries stood for a polycrystal. The energies were measured hot, and ours are at 0 K. Works of separation are unchecked.", "our_tests": "These are of samples from all our crystals. Of 62 boundaries searched again, about three times as long and from other seeds, 4 fell by 3 to 5% in energy and no other by over 1%. In 30, grains 1.7 times as thick changed the energy by 1.3% on average (at most 6.5%), and the excess volume by 0.03 Å (10% of its mean). Relaxing 13 again, with no symmetry and the program's own tolerances and test for saddles, left 12 within 0.5%, while one grain of the other transformed. On six, VASP's r²SCAN was within 3% of our DFT code's in the work of separation, and in the energy within 4%, or 0.003 J/m² for a twin of 0.02.", "doubts": ["In our r²SCAN single points the ω phase lies about 15 meV an atom below hcp, so an ω-like core would be favoured.", "Some of these results are doubtful; see the notes after them."], "geometry": {"relation": "The upper grain is the lower one turned by 180° about the boundary's normal.", "disorientation_deg": 66, "lower_grain's_directions": {"x": "[11-2-3]"}, "r²SCAN_lattice_constants_A": [3.245, 3.245, 5.154], "in_series": ["twins by 180° about the boundary's normal"]}, "boundary_energy_J_m2": {"r²SCAN": 0.67, "PBEsol": 0.603, "RPBE": 0.608}, "work_of_separation_J_m2": {"r²SCAN": 3.01, "PBEsol": 3.16, "RPBE": 2.59}, "agreement": "The methods agree on the sign of the boundary's energy, and span 10% of r²SCAN's value. The methods agree on the sign of the work of separation, and span 19% of r²SCAN's value.", "r²SCAN_plain_faces": {"about": "r²SCAN relaxed the perfect crystal's slab, 14 Å thick or more and in its smallest repeat, at the flat cut on this plane that the potential found weakest. Where the grains' planes differ, it's the mean of their two slabs. The work to those faces is the work of that cleaving less the boundary's energy.", "work_of_cleaving_the_perfect_crystal_J_m2": 3.67, "work_of_separation_to_those_faces_J_m2": 3.0}, "r²SCAN_form": {"about": "A bond joins atoms within 3.9 Å. An atom is disturbed if its nearest shells, of twelve or more atoms, lie, as a root mean square, over a tenth of the shortest bond from their places in either grain. A hole's radius is the distance from its middle to the nearest nucleus. Counts are for one boundary.", "excess_volume_A3_per_A2": 0.15, "repeat_in_coincidence_cells": 1, "repeat's_area_A2": 52.0, "the_boundary's_plane_is": "a mirror", "disturbed_atoms_per_nm2": 26.9, "net_bonds_missing_per_nm2": 7.7, "bonds_cut_in_separation_per_nm2": 38.4, "shortest_distances_A": {"bicrystal": {"Zr–Zr": 2.92}, "bulk": {"Zr–Zr": 3.19}}, "roomiest_hole's_radius_A": {"bicrystal": 2.4, "bulk": 2.27}}, "r²SCAN_sites": {"about": "The 12 most disturbed of the boundary's unlike sites, and then the bulk's.", "columns": ["element", "height_over_the_boundary_A", "in_each_repeat", "bonds", "shortest_bond_A", "mean_bond_A", "voronoi_volume_A3"], "rows": [["Zr", 0.0, 1, 10, 2.92, 3.11, 22.8], ["Zr", 0.0, 1, 11, 3.03, 3.15, 23.0], ["Zr", 0.0, 1, 12, 3.07, 3.38, 26.8], ["Zr", 0.0, 1, 13, 3.11, 3.37, 26.0], ["Zr", 1.53, 2, 11, 3.05, 3.2, 24.1], ["Zr", 1.49, 2, 11, 2.99, 3.18, 23.6], ["Zr", 2.41, 2, 12, 3.03, 3.25, 23.7], ["Zr", 3.01, 2, 12, 3.04, 3.28, 24.6], ["Zr", 2.63, 2, 11, 2.92, 3.16, 23.0], ["Zr", 3.08, 2, 12, 3.06, 3.25, 24.0], ["Zr", 5.07, 2, 12, 3.09, 3.21, 23.3], ["Zr", 5.21, 2, 12, 3.1, 3.22, 23.4], ["Zr", "bulk", null, 12, 3.19, 3.22, 23.5]]}, "r²SCAN_other_forms": [{"repeat_in_coincidence_cells": 1, "boundary_energy_J_m2": 0.682, "excess_volume_A3_per_A2": 0.04}, {"repeat_in_coincidence_cells": 1, "boundary_energy_J_m2": 0.69, "excess_volume_A3_per_A2": 0.06}], "r²SCAN_structure": {"about": "The relaxed bicrystal, in Cartesian Å. One boundary lies at z = 13.70, and the other at about 0.", "cell": [[6.091, 0.0, 0.0], [0.865, 8.542, 0.0], [0.0, 0.0, 27.396]], "atoms": ["Zr 0.62 5.59 0.00", "Zr 3.59 6.42 0.00", "Zr 0.67 0.17 0.00", "Zr 3.74 0.91 0.00", "Zr 4.64 3.80 1.49", "Zr 1.60 2.94 1.53", "Zr 5.50 6.97 2.41", "Zr 2.43 5.93 2.63", "Zr 2.37 0.37 3.01", "Zr 5.44 1.30 3.08", "Zr 6.29 4.29 4.07", "Zr 3.25 3.35 4.26", "Zr 1.14 7.31 5.07", "Zr 4.16 6.41 5.21", "Zr 1.08 1.70 5.79", "Zr 4.10 0.78 5.91", "Zr 1.95 4.74 6.77", "Zr 5.01 3.81 6.93", "Zr 2.86 7.76 7.79", "Zr 5.88 6.84 7.91", "Zr 2.80 2.14 8.48", "Zr 5.82 1.23 8.63", "Zr 3.70 5.19 9.44", "Zr 0.67 4.25 9.63", "Zr 1.52 7.24 10.61", "Zr 4.58 8.17 10.68", "Zr 4.53 2.61 11.07", "Zr 1.46 1.58 11.29", "Zr 5.35 5.60 12.17", "Zr 2.31 4.75 12.20", "Zr 3.36 2.12 13.70", "Zr 6.34 2.95 13.70", "Zr 6.28 8.37 13.70", "Zr 3.22 7.63 13.70", "Zr 2.31 4.75 15.19", "Zr 5.35 5.60 15.22", "Zr 1.46 1.58 16.11", "Zr 4.53 2.61 16.33", "Zr 4.58 8.17 16.71", "Zr 1.52 7.24 16.78", "Zr 0.67 4.25 17.77", "Zr 3.70 5.19 17.96", "Zr 5.82 1.23 18.77", "Zr 2.80 2.14 18.91", "Zr 5.88 6.84 19.49", "Zr 2.86 7.76 19.60", "Zr 5.01 3.81 20.47", "Zr 1.95 4.74 20.62", "Zr 4.10 0.78 21.49", "Zr 1.08 1.70 21.60", "Zr 4.16 6.41 22.18", "Zr 1.14 7.31 22.33", "Zr 3.25 3.35 23.13", "Zr 6.29 4.29 23.33", "Zr 5.44 1.30 24.31", "Zr 2.37 0.37 24.38", "Zr 2.43 5.93 24.77", "Zr 5.50 6.97 24.99", "Zr 1.60 2.94 25.87", "Zr 4.64 3.80 25.90"]}, "notes_on_the_results": {"doubts": ["The grains are distorted even in their middles (an atom's neighbours lie up to 0.16 Å from their places), so the two boundaries interact. ", "Its other forms may differ from it only in their grains' thickness.", "In r²SCAN the cleaved cell is spin-polarised."]}, "run_times": ["search for the boundary's low forms, on the learned potential NEP89 (in LAMMPS) and the learned potential PET-MAD, 4 runs: 358 to 1,093 s each on 16 vCPUs (AMD EPYC).", "r²SCAN relaxation of the bulk, in our DFT code (2 atoms): 30 s on 16 vCPUs (AMD EPYC).", "r²SCAN relaxation of one form of the boundary, with single points of it and of the perfect crystal, in our DFT code, 4 runs (60 to 64 atoms): 275 to 464 s each on 16 vCPUs (AMD EPYC, Intel Xeon).", "r²SCAN single points of the bicrystal and the perfect crystal, in our DFT code (60 atoms): 611 s on 16 vCPUs (Intel Xeon).", "search for the weakest cut, on the learned potential PET-MAD (60 atoms): 45 s on 16 vCPUs (Intel Xeon).", "r²SCAN relaxation and single point of the cleaved cell, in our DFT code, 2 runs (60 atoms): 7,805 to 10,897 s each on 16 vCPUs (AMD EPYC, Intel Xeon).", "PBEsol relaxation of the bulk, in our DFT code (2 atoms): 18 s on 16 vCPUs (AMD EPYC).", "PBEsol single points of the bicrystal and the perfect crystal, in our DFT code (60 atoms): 20 s on one H100.", "PBEsol single point of the cleaved cell, in our DFT code (60 atoms): 24 s on one H100.", "RPBE relaxation of the bulk, in our DFT code (2 atoms): 19 s on 16 vCPUs (AMD EPYC).", "RPBE single points of the bicrystal and the perfect crystal, in our DFT code (60 atoms): 24 s on one H100.", "RPBE single point of the cleaved cell, in our DFT code (60 atoms): 40 s on one H100.", "r²SCAN single points of the bicrystal and the perfect crystal, in our DFT code, 2 runs (60 to 64 atoms): 37 to 44 s each on one H100.", "search for the perfect crystal's weakest flat cut, on the learned potential PET-MAD (32 atoms): 37 s on 8 vCPUs (AMD EPYC).", "r²SCAN relaxation and single point of the cleaved cell, in our DFT code (32 atoms): 75 s on one H100."]}